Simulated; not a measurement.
{"formula": "BiBr2F", "space_group": "Immm", "property": "Bader charges", "method": {"name": "r²SCAN+rVV10, with Bader's analysis of the density", "program": "our DFT code", "known_error": "In our tests on over 100 crystals, our DFT code's and VASP's mean charges of an element differed by 0.01 e in the median, and by about 0.3 e at most, in perchlorates, where our DFT code's match a calculation with all the electrons."}, "notes": ["A Bader charge is not an oxidation state: in a salt it's usually smaller, and in an alloy it also counts how the atoms share the space.", "Our own script averages the atoms' charges, and gives any maximum of the density on a bond between two like atoms of a non-metal or metalloid to those atoms.", "The values leave out spin–orbit coupling.", "The remaining notes are on the crystal's structure and ground state.", "Without spin–orbit coupling, the gap in r²SCAN+rVV10 of a compound of Pb, Bi or Po can be far wider than the real one, as it is in PbTe and Bi₂Te₃.", "With spin–orbit coupling a gap in r²SCAN+rVV10 is usually too narrow, so it needn't be nearer the real one than the gap without."], "structure": {"cell": {"a": 4.164, "b": 4.509, "c": 12.553}, "sites": [["Bi", "2a", 0, 0, 0], ["Br", "4j", 0.5, 0, 0.1584], ["F", "2d", 0.5, 0, 0.5]], "relaxed_in": "r²SCAN+rVV10", "starting_structure": "a calculated one, made by putting other elements into a structure from the Materials Project or the Crystallography Open Database and relaxing it with the learned potential PET-OMat"}, "values": {"mean_charges_e": {"Bi": 1.8, "Br": -0.51, "F": -0.77}, "mean_basin_volumes_Å3": {"Bi": 20.6, "Br": 39.4, "F": 18.5}}, "ground_state": {"method": "r²SCAN+rVV10", "program": "our DFT code", "energy_above_hull_meV_per_atom": 60, "magnetic_order": "none"}, "notes_on_the_results": {"notes": ["The remaining notes are on the crystal's structure and ground state.", "The crystal's relaxation began in space group C2/m with 4 atoms in the primitive cell, and ended within 0.03 Å of the higher symmetry of space group Immm."]}, "run_times": {"this_property": ["Our DFT code, r²SCAN+rVV10 single point with Bader charges (4 atoms, 320 k-points): 14 s on 4 vCPUs (Intel Xeon)."]}}